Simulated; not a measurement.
{"material": "amorphous SiO₂/largely crystalline HfO₂ with an oxide layer of 50% Sc and 50% W", "family": "dipole layers between amorphous silica and largely crystalline hafnia", "design": {"dopant": "W", "codopant": "Sc", "share": 50}, "added_cations_1e14_per_cm2": {"Sc": 3.63, "W": 3.63}, "method": "Learned potentials made this structure. NEP89 quenched the two films, and PET-MAD relaxed them, and then, with every mass set to 25 u, melted the middle of the stack at 5000 K, held it at 3200 K for 4.5 ps, cooled it to 1400 K in 9 ps and then to 100 K, and relaxed it. r²SCAN at 500 eV (PAW, Γ point, dipole correction) then relaxed it for up to 12 steps, towards 0.12 eV/Å. Atoms tagged 0 stayed where the potentials put them, and those tagged 2 moved as one body. The undoped stacks' and crystalline oxides' values were calculated beforehand in the DFT code, with the same PAW files. A threshold shift is the vacuum step of a blank, which is the same stack with a layer of HfO₂, less this stack's.", "check_against_measurements": "This method missed its check: for six elements, differences between mean shifts were 0.32 V off, where 0.25 was allowed and predicting no change gives 0.44. That supports a large change's direction, and not its size. The other quantities are unchecked. Measured with Sc alone, in other stacks: −0.05 V for a whole film of its oxide, with fixed charge taken out (Adachi et al., ECS Transactions 11(4), 157, 2007). No measured shift was compared for W.", "limits": "There is no silicon channel, gate metal or fixed charge, and the layer was put at the interface by hand. The potentials have no explicit long-range electrostatics. PET-MAD's energies favour large dipoles more than r²SCAN's do, so it probably exaggerates differences between layers. The slab's free faces can set its gap. The melt's height is fixed by an assumed volume for each oxide, which the added thickness mostly repeats.", "note": "This is one small glass. Its step scatters from glass to glass by 0.6 to 1.2 V, depending on the layer, so only the mean of many is a prediction. A state's shares are as the DFT code divides it among the atoms, and another division would give other shares.", "zero_of_the_shifts": "The blank only adds HfO₂ to HfO₂, which should shift nothing, yet its vacuum step lies 0.26 ± 0.05 V from that of the stack with no layer, for an unknown cause. So the zero of these shifts is unsure by about that much, and those from the blank were mostly more negative than the measured ones. This layer's mean shift is negative from the blank and positive from the stack with no layer, so the calculation doesn't show which way it moves a threshold.", "threshold_shift_of_all_cells_V": {"mean": -0.121, "standard_error": 0.074, "cells": 128, "mean_from_the_stack_with_no_layer": 0.144}, "r2SCAN": {"vacuum_step_hafnia_less_silica_eV": -1.374, "slab_gap_eV": 3.056, "highest_filled_state_shares": {"O": 0.95, "Si": 0.0, "Hf": 0.05, "W": 0.0, "Sc": 0.0}, "lowest_empty_state_shares": {"O": 0.37, "Si": 0.0, "Hf": 0.03, "W": 0.58, "Sc": 0.02}, "threshold_shift_V": 0.64, "largest_force_left_eV_per_angstrom": 0.094, "dopants": {"Sc": {"effective_coordination_number": 4.56, "oxygen_bond_angstrom": 2.042, "share_of_its_oxygens_on_Si": 0.39, "share_of_its_oxygens_on_Hf": 0.5}, "W": {"effective_coordination_number": 4.09, "oxygen_bond_angstrom": 1.805, "share_of_its_oxygens_on_Si": 0.29, "share_of_its_oxygens_on_Hf": 0.47}}, "Si_O_Si_bridges": 42, "oxygens_on_one_Si": 12, "O_O_bonds": 0}, "structure_from_the_learned_potentials": {"cell_angstrom": [10.5, 10.5, 30.0], "elements": "O O Si O O O O O O O Si O O O Si Si O O Si Si O O Si Si O O Si O Si Si O Si Si Si Si Si O Si Si O Si O Si O O O O O Si O O O O O O Si O O O O O O O Si O O Si O O O O O O Hf Hf Hf O O O Hf O O O O O Hf O O O Hf Hf Hf O O O Hf O O O O O Hf O O O O O O O Hf O O O O Hf O Hf O O Hf Hf O O O Hf O O O O O Hf O Hf Hf Hf Hf O Hf O O O Hf O Hf W Sc W O O Sc O O O O Sc W O O O O O O O O O O O W Sc O", "tags": "10100010110100101111011010000011100011111111101011110000100000100001011122112221211122111112122221211212212122121111121221112222222111121112222111111111111111111111111111", "positions_angstrom": [[8.571, 8.512, 10.243], [10.096, 2.97, 6.217], [1.093, 9.534, 11.498], [10.276, 7.886, 8.34], [8.275, 9.634, 7.696], [0.673, 5.413, 7.458], [7.955, 4.562, 10.969], [6.567, 9.819, 5.552], [0.981, 6.356, 9.904], [1.786, 7.663, 20.38], [7.968, 6.648, 6.566], [4.475, 3.895, 14.599], [10.433, 0.871, 7.761], [6.603, 4.826, 8.558], [7.352, 7.966, 11.197], [10.237, 1.318, 6.206], [3.034, 1.153, 17.267], [6.265, 9.165, 11.046], [4.699, 8.854, 11.15], [1.748, 5.114, 10.527], [8.426, 7.992, 5.71], [2.771, 2.536, 11.192], [6.084, 4.145, 14.59], [3.906, 7.888, 8.116], [2.699, 5.623, 11.692], [9.047, 0.356, 5.582], [1.273, 0.52, 8.592], [5.052, 3.951, 6.736], [8.095, 9.594, 6.084], [8.754, 8.41, 8.648], [5.604, 4.217, 10.954], [2.93, 7.025, 12.446], [3.016, 2.826, 9.601], [2.573, 0.771, 6.052], [4.541, 2.48, 7.187], [5.128, 10.182, 6.217], [1.979, 8.192, 11.802], [1.435, 1.038, 13.716], [10.127, 9.327, 14.034], [7.649, 7.505, 12.689], [6.655, 5.202, 10.122], [4.423, 7.553, 12.094], [1.173, 2.583, 11.637], [2.674, 4.397, 9.403], [1.079, 2.54, 13.25], [2.347, 10.496, 7.488], [6.761, 3.538, 13.277], [4.578, 6.407, 7.967], [6.851, 3.412, 11.68], [7.487, 2.098, 11.1], [6.574, 6.753, 10.407], [1.779, 0.235, 12.345], [7.896, 7.128, 8.135], [5.435, 1.147, 6.899], [3.135, 2.264, 6.391], [9.962, 4.317, 7.179], [0.291, 0.245, 14.515], [4.354, 2.448, 8.793], [2.32, 7.533, 7.877], [6.473, 6.124, 6.208], [8.878, 5.3, 6.456], [1.109, 0.936, 5.372], [4.071, 8.574, 9.649], [0.96, 6.769, 8.352], [9.624, 3.639, 8.626], [4.681, 8.892, 7.102], [5.628, 5.337, 7.359], [1.808, 1.981, 8.972], [3.78, 10.468, 5.293], [10.242, 9.228, 12.401], [2.879, 1.125, 14.439], [1.119, 9.968, 9.894], [5.754, 5.674, 22.697], [7.008, 2.172, 24.278], [8.702, 3.95, 19.301], [6.098, 2.209, 20.593], [8.477, 5.676, 22.883], [5.754, 2.173, 22.696], [5.716, 0.423, 24.653], [3.357, 7.293, 19.174], [5.715, 7.429, 24.652], [1.666, 0.151, 20.197], [6.642, 3.308, 15.911], [9.691, 5.823, 19.139], [0.462, 3.925, 24.644], [9.593, 7.424, 23.171], [9.6, 9.149, 19.018], [9.854, 7.422, 21.138], [7.274, 4.011, 20.847], [3.097, 5.244, 15.393], [8.411, 0.438, 19.165], [7.011, 9.171, 24.278], [7.39, 2.312, 18.984], [3.229, 2.175, 22.892], [5.757, 9.169, 22.694], [9.591, 3.924, 23.17], [0.462, 0.424, 24.645], [4.562, 7.373, 20.98], [8.478, 9.173, 22.884], [4.644, 3.989, 20.989], [7.08, 0.424, 20.737], [4.341, 7.427, 23.182], [7.082, 9.357, 18.807], [8.158, 7.422, 24.701], [2.903, 3.924, 24.704], [4.783, 5.748, 19.0], [5.715, 3.927, 24.653], [2.26, 2.607, 19.721], [8.156, 3.924, 24.696], [1.753, 9.173, 24.278], [10.158, 3.937, 20.932], [0.461, 7.424, 24.645], [1.194, 5.705, 16.138], [0.027, 1.675, 10.995], [6.104, 5.701, 20.578], [4.752, 2.127, 19.145], [0.619, 1.954, 20.575], [0.504, 5.668, 22.688], [7.097, 7.447, 20.414], [1.755, 5.672, 24.277], [7.01, 5.674, 24.278], [2.226, 5.389, 19.403], [4.568, 0.397, 21.059], [9.855, 2.088, 19.116], [9.592, 0.425, 23.172], [3.226, 9.177, 22.892], [2.902, 0.425, 24.707], [3.227, 5.676, 22.891], [0.501, 2.172, 22.69], [8.158, 0.423, 24.7], [4.342, 0.425, 23.183], [9.74, 0.378, 21.048], [8.159, 7.556, 18.581], [0.37, 9.13, 20.57], [5.832, 9.203, 20.468], [4.343, 3.927, 23.181], [0.697, 8.245, 14.789], [3.652, 3.892, 19.193], [9.098, 3.744, 17.214], [0.503, 9.17, 22.69], [8.474, 2.174, 22.884], [1.755, 2.174, 24.276], [2.901, 7.424, 24.705], [0.564, 5.867, 20.537], [4.48, 10.204, 14.108], [3.43, 0.59, 19.356], [8.282, 2.454, 16.297], [9.66, 7.402, 16.986], [8.405, 0.823, 17.054], [9.194, 2.93, 10.315], [6.391, 5.684, 14.973], [7.022, 7.419, 16.898], [8.747, 8.984, 14.703], [9.048, 2.376, 14.789], [7.246, 7.752, 14.617], [0.791, 7.405, 16.407], [3.993, 6.366, 16.686], [4.28, 10.098, 12.229], [1.882, 8.029, 17.667], [2.822, 6.566, 13.983], [0.638, 4.082, 11.15], [7.248, 5.458, 18.685], [2.178, 3.277, 15.6], [4.162, 3.665, 17.158], [4.238, 9.142, 19.086], [3.408, 9.114, 14.845], [5.028, 1.164, 15.274], [3.59, 2.253, 16.028], [5.926, 5.825, 17.085], [5.987, 9.304, 14.315]]}, "structure_after_r2SCAN": {"cell_angstrom": [10.5, 10.5, 30.0], "elements": "O O Si O O O O O O O Si O O O Si Si O O Si Si O O Si Si O O Si O Si Si O Si Si Si Si Si O Si Si O Si O Si O O O O O Si O O O O O O Si O O O O O O O Si O O Si O O O O O O Hf Hf Hf O O O Hf O O O O O Hf O O O Hf Hf Hf O O O Hf O O O O O Hf O O O O O O O Hf O O O O Hf O Hf O O Hf Hf O O O Hf O O O O O Hf O Hf Hf Hf Hf O Hf O O O Hf O Hf W Sc W O O Sc O O O O Sc W O O O O O O O O O O O W Sc O", "tags": "10100010110100101111011010000011100011111111101011110000100000100001011122112221211122111112122221211212212122121111121221112222222111121112222111111111111111111111111111", "positions_angstrom": [[8.621, 8.537, 10.234], [10.096, 2.97, 6.217], [1.151, 9.585, 11.498], [10.276, 7.886, 8.34], [8.275, 9.634, 7.696], [0.673, 5.413, 7.458], [7.995, 4.472, 10.878], [6.567, 9.819, 5.552], [1.035, 6.407, 9.908], [2.136, 7.884, 20.078], [7.968, 6.648, 6.566], [4.63, 4.031, 14.499], [10.433, 0.871, 7.761], [6.603, 4.826, 8.558], [7.405, 7.997, 11.184], [10.237, 1.318, 6.206], [3.314, 1.393, 17.128], [6.328, 9.194, 10.967], [4.757, 8.932, 11.089], [1.822, 5.184, 10.546], [8.426, 7.992, 5.71], [2.753, 2.563, 11.174], [6.232, 4.309, 14.543], [3.906, 7.888, 8.116], [2.81, 5.723, 11.673], [9.047, 0.356, 5.582], [1.273, 0.52, 8.592], [5.052, 3.951, 6.736], [8.095, 9.594, 6.084], [8.754, 8.41, 8.648], [5.63, 4.26, 10.98], [3.032, 7.112, 12.448], [3.004, 2.844, 9.587], [2.573, 0.771, 6.052], [4.541, 2.48, 7.187], [5.128, 10.182, 6.217], [2.034, 8.251, 11.825], [1.505, 1.126, 13.682], [10.215, 9.442, 13.981], [7.736, 7.586, 12.673], [6.692, 5.202, 10.118], [4.509, 7.67, 12.087], [1.157, 2.697, 11.63], [2.702, 4.426, 9.403], [1.088, 2.607, 13.235], [2.347, 10.496, 7.488], [6.923, 3.67, 13.258], [4.578, 6.407, 7.967], [6.869, 3.429, 11.678], [7.367, 2.041, 11.129], [6.653, 6.744, 10.435], [1.839, 0.29, 12.332], [7.896, 7.128, 8.135], [5.435, 1.147, 6.899], [3.135, 2.264, 6.391], [9.962, 4.317, 7.179], [0.37, 0.348, 14.505], [4.354, 2.448, 8.793], [2.32, 7.533, 7.877], [6.473, 6.124, 6.208], [8.878, 5.3, 6.456], [1.109, 0.936, 5.372], [4.089, 8.596, 9.625], [0.96, 6.769, 8.352], [9.624, 3.639, 8.626], [4.681, 8.892, 7.102], [5.628, 5.337, 7.359], [1.804, 1.993, 8.946], [3.78, 10.468, 5.293], [10.269, 9.347, 12.35], [2.967, 1.252, 14.367], [1.133, 9.999, 9.894], [6.144, 5.886, 22.5], [7.399, 2.384, 24.081], [9.089, 4.167, 19.122], [6.461, 2.429, 20.38], [8.867, 5.888, 22.686], [6.145, 2.385, 22.499], [6.107, 0.635, 24.456], [3.717, 7.49, 18.855], [6.105, 7.641, 24.456], [2.011, 0.364, 19.971], [6.816, 3.558, 15.907], [10.082, 6.017, 18.949], [0.852, 4.137, 24.448], [9.983, 7.637, 22.974], [9.935, 9.364, 18.833], [10.234, 7.635, 20.943], [7.662, 4.212, 20.662], [3.339, 5.428, 15.476], [8.769, 0.643, 18.978], [7.401, 9.383, 24.081], [7.738, 2.55, 18.745], [3.619, 2.387, 22.695], [6.147, 9.382, 22.498], [9.981, 4.136, 22.973], [0.853, 0.636, 24.448], [4.938, 7.585, 20.768], [8.869, 9.386, 22.687], [5.029, 4.182, 20.82], [7.441, 0.651, 20.527], [4.731, 7.639, 22.986], [7.411, 9.562, 18.619], [8.548, 7.635, 24.504], [3.293, 4.137, 24.508], [5.166, 5.913, 18.856], [6.105, 4.139, 24.456], [2.643, 2.808, 19.619], [8.546, 4.137, 24.5], [2.144, 9.385, 24.081], [10.538, 4.144, 20.74], [0.851, 7.636, 24.448], [1.457, 5.89, 16.157], [0.017, 1.762, 11.001], [6.486, 5.916, 20.414], [5.124, 2.36, 18.913], [0.97, 2.157, 20.387], [0.895, 5.881, 22.492], [7.471, 7.67, 20.26], [2.145, 5.884, 24.08], [7.4, 5.887, 24.081], [2.599, 5.6, 19.215], [4.937, 0.623, 20.854], [10.209, 2.299, 18.924], [9.982, 0.637, 22.975], [3.617, 9.389, 22.695], [3.292, 0.637, 24.51], [3.617, 5.888, 22.694], [0.892, 2.384, 22.493], [8.548, 0.635, 24.503], [4.733, 0.637, 22.987], [10.102, 0.585, 20.853], [8.478, 7.789, 18.418], [0.741, 9.336, 20.363], [6.162, 9.406, 20.27], [4.733, 4.139, 22.984], [0.853, 8.353, 14.59], [3.992, 4.096, 19.048], [9.413, 3.948, 17.026], [0.894, 9.382, 22.493], [8.865, 2.386, 22.687], [2.146, 2.386, 24.08], [3.291, 7.637, 24.509], [0.948, 6.09, 20.338], [4.604, 10.372, 13.95], [3.781, 0.809, 19.164], [8.477, 2.664, 16.22], [9.912, 7.613, 16.839], [8.703, 1.003, 16.889], [9.061, 2.725, 10.184], [6.447, 5.873, 14.886], [7.258, 7.607, 16.771], [8.86, 9.11, 14.69], [9.119, 2.591, 14.656], [7.336, 7.93, 14.576], [1.039, 7.612, 16.252], [4.194, 6.675, 16.753], [4.341, 10.232, 12.078], [2.136, 8.343, 17.436], [3.008, 6.67, 13.997], [0.703, 4.201, 11.187], [7.628, 5.689, 18.527], [2.346, 3.476, 15.436], [4.292, 3.946, 16.975], [4.584, 9.351, 18.881], [3.582, 9.271, 14.743], [5.183, 1.386, 15.02], [3.769, 2.462, 15.817], [6.228, 5.99, 17.018], [6.134, 9.52, 14.131]]}, "run_times": ["melt and quench of 2 cells with the learned potential PET-MAD, 64 runs (170 atoms): 4,254 to 5,451 s each on 4 vCPUs (AMD EPYC).", "r²SCAN relaxation, 128 runs (170 atoms): 150 to 1,060 s each on 16 vCPUs (AMD EPYC, Intel Xeon).", "HSE06 single point, 4 runs (170 atoms): 448 to 1,343 s each on 16 vCPUs (AMD EPYC, Intel Xeon)."]}